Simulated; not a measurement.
{"formula": "FeB2", "space_group": "Pmmn", "property": "electric field gradients and quadrupole couplings", "method": {"name": "r²SCAN", "program": "dft", "known_error": "In our tests on 74 crystals, none a known magnet or with a U, 83 quadrupole couplings lay typically 10% from the measured ones, but small ones can be far off, and in four salts with nearly degenerate d orbitals Fe's Mössbauer splittings were mostly 1.6 to 3 times too large."}, "notes": ["The gradients are for atoms at rest. Vzz is the tensor's principal value of largest size. A coupling is the size of eQVzz/h, for the isotope's tabulated quadrupole moment Q (Stone, IAEA, INDC(NDS)-0833, 2021).", "The gradients are those of the magnetic state, whose order, uneven filling of the orbitals or slight distortion can give a site a gradient or an asymmetry that the structure's symmetry forbids. Where it makes a site's atoms differ, the largest is given. An NQR line leaves out the hyperfine field of that order, which would split it.", "The remaining notes are on the crystal's structure and ground state.", "r²SCAN puts the magnetic metals Cr, Fe and Co too low in energy beside many of their compounds, so one that has been made can seem unstable, most of all where that element is among its competing phases."], "caution": "Some of these results are doubtful; see the notes after them.", "values": {"sites": {"Fe": {"Vzz_1e21_V_per_m2": 1.55, "asymmetry": 0.65}, "B": {"Vzz_1e21_V_per_m2": -0.63, "asymmetry": 0.22, "Vzz_axis": "at 74° to its shortest bond (to B)", "isotope": "11B", "quadrupole_coupling_size_MHz": 0.623, "highest_NQR_line_MHz": 0.314}}}, "structure": {"origin_choice": 2, "cell": {"a": 2.799, "b": 4.355, "c": 3.737}, "sites": [["Fe", "2a", 0.25, 0.25, 0.1511], ["B", "4e", 0.25, 0.0439, 0.6426]], "relaxed_in": "r²SCAN", "starting_structure": "a calculated one from the Alexandria database"}, "ground_state": {"method": "r²SCAN", "program": "dft", "energy_above_hull_meV_per_atom": 65, "magnetic_order": "antiferromagnetic"}, "notes_on_the_results": {"notes": ["By Löwdin's projections, B's p orbital along the axis of Vzz holds 0.95 electrons, and the two across it 0.78 each on average. These counts move charge from anions to cations, so they compare only between sites with like neighbours, and to about 0.03 electron. In our tests an imbalance of under 0.2 electron followed the gradient poorly.", "At Fe, a coarser mesh of k-points may change the gradient by up to a quarter, or by 0.04 × 10²¹ V/m² where it is small.", "The remaining notes are on the crystal's structure and ground state.", "Another structure of this formula, one from the Materials Project in space group Pnma, lies 25 meV per atom below the crystal.", "DFT often gives a metal weak moments that the real one lacks, so this one's may not be real."]}, "run_times": {"this_property": ["r²SCAN single point with electric field gradients, 2 runs (12 atoms, spin-polarised): 19 s (960 k-points) and 29 s (1,920 k-points) on 16 vCPUs (AMD EPYC).", "r²SCAN single point (12 atoms, 960 k-points, spin-polarised): 19 s on 16 vCPUs (AMD EPYC).", "Together these used 18 vCPU-minutes."]}}